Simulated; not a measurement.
{"formula": "Sr3BiO3Cl3", "space_group": "Pnma", "property": "spin–orbit splittings at the band edges", "method": {"name": "r²SCAN with spin–orbit coupling", "program": "dft", "known_error": "In our tests on 11 semiconductors with no atom heavier than tellurium, r²SCAN's split-off energies were typically 5% under the measured ones (in Carrier and Wei, arXiv:cond-mat/0403409), while its gaps are usually too narrow, and its spin splittings have had only one test against measurement (Sakano et al., arXiv:1205.3005)."}, "notes": ["The bands, and so the gap, were made self-consistent with spin–orbit coupling, with no atom moved.", "The crystal has an inversion, which with time reversal keeps every level twofold, so no band's spins are split.", "Coordinates of k are in the reciprocal axes of the conventional cell.", "The remaining notes are on the crystal's structure and ground state.", "With spin–orbit coupling a gap in r²SCAN is usually too narrow, so it needn't be nearer the real one than the gap without."], "caution": "The crystal's structure or ground state is in some doubt; see the notes after the results.", "values": {"r²SCAN_gap_without_the_coupling_eV": 4.47, "r²SCAN_gap_with_the_coupling_eV": 4.3, "valence_top_at": "Γ", "conduction_bottom_at": "near k = (0, 0.5, 0.25)", "valence_spin_splitting_meV": 0, "valence_spin_splitting_coefficient_α_eV_Å": 0, "conduction_spin_splitting_meV": 0, "conduction_spin_splitting_coefficient_α_eV_Å": 0}, "structure": {"cell": {"a": 6.696, "b": 11.484, "c": 11.662}, "sites": [["Sr", "4c", 0.1533, 0.25, 0.0306], ["Sr", "8d", 0.1685, 0.0704, 0.3907], ["Bi", "4c", 0.0979, 0.25, 0.6302], ["O", "4c", 0.2927, 0.25, 0.4925], ["O", "8d", 0.0773, 0.624, 0.4501], ["Cl", "4c", 0.4154, 0.25, 0.2301], ["Cl", "8d", 0.0994, 0.5061, 0.1431]], "relaxed_in": "r²SCAN", "starting_structure": "a calculated one from the Materials Project"}, "ground_state": {"method": "r²SCAN", "program": "dft", "energy_above_hull_meV_per_atom": 0, "magnetic_order": "none"}, "notes_on_the_results": {"notes": ["Without the coupling, neither edge is a threefold level that lies clear of the other bands, so no split-off energy is given.", "The remaining notes are on the crystal's structure and ground state.", "The ground state's band edges weren't searched for again with spin–orbit coupling, so its gap with that may be too wide.", "Without spin–orbit coupling, a wide gap in r²SCAN of an oxide of Bi is typically within about 10% of the measured edge of absorption."]}, "run_times": {"this_property": ["r²SCAN+SOC single point with band energies (40 atoms, 12 k-points, with a search for the band edges over many further k-points): 58 s on 16 vCPUs (AMD EPYC)."]}}